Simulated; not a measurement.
{"subject": "Segregation of S in place of Al to the Σ3 (111)[1-10] symmetric tilt boundary of IrAl (CsCl type)", "series": ["Guests in place of Al at the Σ3 (111)[1-10] symmetric tilt boundary of IrAl (CsCl type), in which the guest changes", "S in place of Al at the grain boundaries of IrAl (CsCl type), in which the boundary changes"], "method": "Plane-wave PAW r²SCAN, at a cutoff of 570 eV, with no spin–orbit coupling, zero-point energy or entropy. The periodic cell has 128 sites and one guest for every 0.62 nm² of the boundary, 8.5 Å from its images. Its size is fixed, and its second boundary, whose atoms are held, is 14.5 Å away. The learned potential PET-MAD proposed forms at the boundary from 24 starts. r²SCAN relaxed 3 of those forms, mostly the likeliest to be lowest. The perfect crystal, in a cell of 128 sites, was searched likewise. Throughout, the perfect crystal included, the guest replaces one Al atom. It may prefer another sort of site, which isn't compared here. A guest beside a vacancy wasn't tried, and a large one may lie lower there. Relaxations ran to 0.015 eV/Å, looser than the program's default, on 6 k-points with a Gaussian smearing of 0.25 eV. Each energy is a single point on 32 k-points, at a smearing of 0.15 eV, with a search for lower electronic states, extrapolated to no smearing. In those the program solves a few k-points and interpolates to the rest, which isn't its default, and the search's trials take a coarser mesh. The other cells' meshes are about as dense. The other methods are such single points on r²SCAN's lowest structures, scaled to their own volume of IrAl: PBEsol (330 eV, lengths × 0.9984) and RPBE (330 eV, lengths × 1.0128). Neighbours are an element's atoms up to 1.25 times as far as its nearest. A segregation energy is a form's energy less that of the guest's lowest form in the perfect crystal, so a negative one means that the boundary binds it. The perfect crystal's lowest form was also relaxed in r²SCAN in a cell of 432 sites. That changes its lowest energy by -0.26 eV in r²SCAN, and the segregation energies count from there. PBEsol and RPBE take r²SCAN's change. Whether the guest would dissolve or precipitate isn't tested.", "known_errors": "In our tests on 6 cases in conducting compounds, twice the area moved the lowest segregation energy by 0.03 eV on average (3% of the mean size, and at most 0.05 eV), and the change in the work of separation by 0.02 eV on average (2% of the mean size, and at most 0.03 eV). Harder searches on other potentials found a form over 0.05 eV lower, in the bulk or at the boundary, in 1 of 20 random cases, and on the faces in 1 of 20. The wider cells were of NiAl, RuAl and TiN, the searches were in those, ZrN and TaN, and neither had a silicide or an antisite. Perfect IrAl is barely stable against vacancies, and in r²SCAN slightly unstable. ", "lab_check": "Too few measurements could be compared to pass or fail our segregation energies in conducting compounds. Against the only one, a loosely measured free energy in NiAl, r²SCAN bound the guest too strongly, by 438% of the measured size.", "clean_boundary": {"method": "r²SCAN", "crystal": "CsCl type", "sigma": 3, "disorientation_deg": 60.0, "energy_J_m2": 1.556, "excess_volume_A": 0.63, "work_of_separation_J_m2": 3.53, "roomiest_hole_radius_A": 2.11, "roomiest_hole_radius_in_the_bulk_A": 1.67, "repeat_in_coincidence_cells": 1, "found_by": "A search of 949 trials on interatomic potentials, ranked by the learned PET-MAD, varied the grains' slide, the boundary's number of atoms and its repeat, at the crystal's composition. r²SCAN relaxed the lowest candidates, and this is the lowest of those that ended soundly, or the simplest that ties with it."}, "in_the_perfect_crystal": [{"form": "in place of Al", "r²SCAN": {"site_without_the_guest": {"neighbours": "8 Ir at a mean 2.59 Å and 6 Al at a mean 2.99 Å", "Voronoi_volume_A3": 13.4}, "guest_off_that_site_A": 0.44, "guest_to_neighbours_A": {"Ir": [2.38, 2.38, 2.38, 2.39, 2.91, 2.92, 2.92, 2.92], "Al": [2.63, 3.05, 3.05, 3.05, 3.05]}, "guest_Voronoi_volume_A3": 13.6, "largest_move_of_the_host_A": 0.08, "guest_Bader_charge_e": -0.39}}], "at_the_boundary": [{"form": "in place of Al, on the plane (the roomiest site)", "such_places_per_nm2": 6.44, "r²SCAN": {"site_without_the_guest": {"neighbours": "8 Ir at a mean 2.81 Å and 6 Al at a mean 3.13 Å", "Voronoi_volume_A3": 17.4}, "guest_off_that_site_A": 0.75, "guest_to_neighbours_A": {"Ir": [2.52, 2.52, 2.53, 2.53, 3.12, 3.12], "Al": [2.68, 2.68]}, "guest_Voronoi_volume_A3": 17.6, "largest_move_of_the_host_A": 0.1, "guest_Bader_charge_e": -0.58, "segregation_energy_eV": -1.96}}, {"form": "in place of Al, 1.1 Å from the plane (the tightest site)", "such_places_per_nm2": 12.88, "r²SCAN": {"site_without_the_guest": {"neighbours": "7 Ir at a mean 2.61 Å and 6 Al at a mean 3.09 Å", "Voronoi_volume_A3": 15.2}, "guest_off_that_site_A": 0.84, "guest_to_neighbours_A": {"Ir": [2.26, 2.26, 2.26], "Al": [2.86, 2.89, 2.89, 3.09]}, "guest_Voronoi_volume_A3": 15.3, "largest_move_of_the_host_A": 0.24, "guest_Bader_charge_e": -0.46, "segregation_energy_eV": -1.89}}], "lowest_form": {"segregation_energy_eV": {"r²SCAN": -1.96, "PBEsol": -1.45, "RPBE": -1.49}, "agreement": "The methods agree on the sign. In r²SCAN, PBEsol and RPBE the boundary binds the guest. They span 0.51 eV, or 26% of the largest."}, "cohesion": {"method": "The cell is parted at the weakest cut that was found for the clean boundary (others may be as weak) by 13 Å of vacuum, with a dipole correction, and relaxed. The change in the work of separation is the guest's energy on the faces less that in its lowest form at the boundary (Rice and Wang's measure), so a positive one strengthens it and a negative one embrittles it. This is ideal brittle parting, with no plasticity, and it matters only as far as the guest gathers there. r²SCAN relaxed 3 of the potential's forms on the faces.", "lab_check": "Too few measurements could be compared to pass or fail our changes to cohesion in conducting compounds. r²SCAN had the right sign for 0 of 2 guests that mechanical tests find to strengthen NiAl's boundaries, or for 2 of 2 with the guest left where the cut finds it. No other compound was checked.", "doubts": ["Some of these results are doubtful; see the notes after them."], "with_the_guest_in_its_lowest_form_on_or_just_under_either_face": {"form": "in place of Al, 0.7 Å beyond the outermost plane of a face that ends in Ir", "r²SCAN": {"site_without_the_guest": {"neighbours": "7 Ir at a mean 2.59 Å and 3 Al at a mean 3.04 Å"}, "guest_off_that_site_A": 1.3, "guest_to_neighbours_A": {"Ir": [2.29, 2.29, 2.3]}, "largest_move_of_the_host_A": 0.29, "guest_Bader_charge_e": -0.39, "change_in_work_function_eV": 0.32, "segregation_energy_eV": -5.12}, "change_in_work_of_separation_eV_per_guest": {"r²SCAN": -3.15, "PBEsol": -2.91, "RPBE": -2.8}, "at_this_coverage": {"r²SCAN": {"J_m2": -0.81, "percent_of_the_clean_work": -23.0}}, "agreement": "The methods agree on the sign. In r²SCAN, PBEsol and RPBE it lowers the work of separation of the boundary. They span 0.35 eV, or 11% of the largest."}, "with_the_guest_left_where_that_cut_finds_it": {"form": "1.3 Å beyond the outermost plane of a face that ends in Ir, with one Al site left empty on the other face", "r²SCAN": {"site_without_the_guest": {"neighbours": "4 Ir at a mean 2.59 Å and 3 Al at a mean 2.85 Å"}, "guest_to_neighbours_A": {"Al": [2.23], "Ir": [2.55, 2.56, 2.56]}, "largest_move_of_the_host_A": 0.37, "guest_Bader_charge_e": -0.73, "change_in_work_function_eV": 0.08, "segregation_energy_eV": -4.29}, "change_in_work_of_separation_eV_per_guest": {"r²SCAN": -2.32, "PBEsol": -2.04, "RPBE": -2.21}, "at_this_coverage": {"r²SCAN": {"J_m2": -0.6, "percent_of_the_clean_work": -17.0}}, "agreement": "The methods agree on the sign. In r²SCAN, PBEsol and RPBE it lowers the work of this parting, which isn't the easiest. They span 0.28 eV, or 12% of the largest."}, "notes_on_the_results": {"doubts": ["So its faces are metastable, and the value of a guest that disturbs them is unsure by up to about 0.3 eV."]}}, "structure": {"about": "The lowest form at the boundary, relaxed in r²SCAN, in Å, from the guest outwards. The boundary is normal to z.", "cell": [[8.467, 0.0, 0.0], [4.234, 7.333, 0.0], [0.0, 0.0, 28.918]], "atoms": "S 0.00 0.00 0.00; Ir 1.46 1.57 -1.33; Ir 1.46 1.57 1.33; Ir -0.64 -2.05 1.33; Ir -0.64 -2.05 -1.33; Al 1.50 -0.87 -2.05; Al 1.50 -0.87 2.05; Ir -0.66 0.38 3.03; Ir -0.66 0.38 -3.03; Al -2.76 -0.82 1.95; Al -0.67 2.80 1.95; Al -2.76 -0.82 -1.95; Al -0.67 2.80 -1.95; Ir -2.83 1.63 1.27; Ir -2.83 1.63 -1.27; Al 1.55 -3.32 0.00; Al 3.65 0.32 0.00; Al -2.74 -3.30 0.00; Al 1.47 1.60 -3.81; Al 1.47 1.60 3.81; Al -0.65 -2.08 3.81; Al -0.65 -2.08 -3.81; Ir 3.59 0.37 -2.99; Ir 3.59 0.37 2.99; Ir 1.48 -3.29 -2.99; Ir 1.48 -3.29 2.99; Al 3.57 2.82 -1.95; Al 3.57 2.82 1.95; Al -2.77 1.60 3.79; Al -2.77 1.60 -3.79; Ir 1.47 -0.85 -4.69; Ir 1.47 -0.85 4.69; Ir -2.76 -3.30 2.95; Ir -2.76 -3.30 -2.95; Ir -4.87 -2.08 1.30; Ir -4.87 -2.07 -1.30; Ir -0.64 2.82 4.67; Ir -2.77 -0.86 4.67; Ir -0.64 2.82 -4.67; Ir -2.77 -0.86 -4.67; Al -0.65 0.37 5.51; Al -0.65 0.37 -5.51; Al -4.87 -2.08 3.79; Al -4.87 -2.08 -3.79; Ir 3.59 2.82 -4.67; Ir 3.59 2.82 4.67; Al 3.59 0.37 -5.50; Al 3.59 0.37 5.50; Al 1.47 -3.29 -5.50; Al 1.47 -3.29 5.50; Ir 1.47 1.60 -6.39; Ir 1.47 1.59 6.39; Ir -0.65 -2.07 -6.39; Ir -0.65 -2.07 6.39; Al -2.76 -3.29 5.49; Al -2.76 -3.29 -5.49; Ir -2.76 1.59 6.39; Ir -2.76 1.59 -6.39; Al 1.47 -0.85 7.25; Al 1.47 -0.85 -7.25; Al -0.65 2.82 7.24; Al -0.65 2.82 -7.24; Al -2.77 -0.85 7.24; Al -2.77 -0.85 -7.24; Ir -0.65 0.37 8.09; Ir -0.65 0.37 -8.09; Ir -4.88 -2.07 6.39; Ir -4.88 -2.07 -6.39; Al 3.58 2.82 -7.24; Al 3.59 2.82 7.24; Ir 3.59 0.37 -8.09; Ir 3.59 0.37 8.09; Ir 1.47 -3.30 8.09; Ir 1.47 -3.30 -8.09; Ir -2.76 -3.30 8.09; Ir -2.76 -3.30 -8.09; Al 1.47 1.59 8.98; Al 1.47 1.59 -8.98; Al -0.65 -2.07 8.98; Al -0.65 -2.07 -8.98; Al -2.77 1.59 8.98; Al -2.77 1.59 -8.98; Ir 1.47 -0.85 9.81; Ir 1.47 -0.85 -9.81; Ir -0.65 2.82 9.80; Ir -0.65 2.82 -9.80; Ir -2.77 -0.85 9.80; Ir -2.77 -0.85 -9.80; Al -4.88 -2.07 8.97; Al -4.88 -2.07 -8.97; Al -0.65 0.37 10.68; Al -0.65 0.37 -10.68; Ir 3.58 2.82 -9.80; Ir 3.58 2.82 9.80; Al 3.58 0.37 -10.68; Al 3.58 0.37 10.68; Al 1.47 -3.30 10.68; Al 1.47 -3.30 -10.68; Al -2.77 -3.30 10.68; Al -2.77 -3.30 -10.68; Ir 1.47 1.59 -11.49; Ir 1.47 1.59 11.49; Ir -0.65 -2.07 -11.49; Ir -0.65 -2.07 11.49; Ir -2.77 1.59 11.49; Ir -2.77 1.59 -11.49; Al 1.47 -0.85 12.50; Al 1.47 -0.85 -12.50; Ir -4.88 -2.07 11.49; Ir -4.88 -2.07 -11.49; Al -0.65 2.82 12.50; Al -0.65 2.82 -12.50; Al -2.77 -0.85 12.50; Al -2.77 -0.85 -12.50; Ir -0.65 0.37 -13.17; Ir -0.65 0.37 13.17; Al 3.58 2.82 12.50; Al 3.58 2.82 -12.50; Ir 3.58 0.37 -13.17; Ir 3.58 0.37 13.17; Ir 1.47 -3.30 -13.17; Ir 1.47 -3.30 13.17; Ir -2.77 -3.30 -13.17; Ir -2.77 -3.30 13.17; Al 1.47 1.59 14.46; Al -0.65 -2.07 14.46; Al -2.77 1.59 14.46; Al -4.88 -2.07 14.46"}, "run_times": ["relaxations with the learned potential PET-MAD, which propose the guest's sites, 3 runs (128 atoms): 60 to 135 s each on 16 vCPUs (AMD EPYC).", "r²SCAN relaxation, 8 runs (128 atoms): 80 to 832 s each on 8 vCPUs (AMD EPYC, Intel Xeon).", "r²SCAN single point, with a search for lower electronic states, in the DFT code, 5 runs (128 atoms): 34 to 109 s each on one H200.", "r²SCAN single point, with a search for lower electronic states, in the DFT code, 2 runs (128 atoms): 322 to 476 s each on 16 vCPUs (AMD EPYC).", "PBEsol stresses of the perfect crystal, for its lattice, in the DFT code (2 atoms): 8 s on 16 vCPUs (AMD EPYC).", "PBEsol single point, with a search for lower electronic states, in the DFT code (128 atoms): 114 s on 16 vCPUs (AMD EPYC).", "PBEsol single point, with a search for lower electronic states, in the DFT code, 5 runs (128 atoms): 16 to 31 s each on one H200.", "RPBE stresses of the perfect crystal, for its lattice, in the DFT code (2 atoms): 8 s on 16 vCPUs (AMD EPYC).", "RPBE single point, with a search for lower electronic states, in the DFT code (128 atoms): 112 s on 16 vCPUs (AMD EPYC).", "RPBE single point, with a search for lower electronic states, in the DFT code, 5 runs (128 atoms): 22 to 29 s each on one H200.", "r²SCAN single point, with a search for lower electronic states, in the DFT code, 5 runs (128 to 432 atoms): 44 to 113 s each on one H100.", "PBEsol single point, with a search for lower electronic states, in the DFT code (128 atoms): 19 s on one H100.", "RPBE single point, with a search for lower electronic states, in the DFT code (128 atoms): 17 s on one H100.", "r²SCAN relaxation, 2 runs (128 to 432 atoms): 13 to 50 s each on one H100.", "r²SCAN relaxation, 4 runs (128 atoms): 15 to 22 s each on one H200."]}